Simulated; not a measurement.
{"formula": "LiMgPO4", "space_group": "Pnma", "property": "relaxed structure and ground state", "method": {"name": "PBEsol", "program": "dft", "in_general": "The crystal is relaxed with density functional theory in a plane-wave PAW code, using PBEsol, a GGA functional, with spin. DFT starts from a learned potential's guess (PET-MAD or PET-OMat) where that lies near the starting structure, and from the starting structure too where the guess goes far. A few collinear magnetic orders are tried wherever a moment survives, and the relaxation keeps the starting symmetry unless such an order lowers it. All this is at 0 K, for perfectly ordered crystals, without zero-point energy, spin–orbit coupling, a Hubbard U or long-range dispersion forces."}, "values": {"volume_Å3_per_atom": 10.02, "density_g_per_cm3": 2.99, "formation_energy_eV_per_atom": -2.619, "band_gap_eV": 5.53, "least_direct_gap_eV": 5.53, "magnetic_order": "none"}, "structure": {"cell": {"a": 10.15, "b": 5.9, "c": 4.685}, "sites": [["Li", "4a", 0, 0, 0], ["Mg", "4c", 0.2225, 0.25, 0.483], ["P", "4c", 0.4057, 0.25, 0.9175], ["O", "4c", 0.048, 0.25, 0.7016], ["O", "4c", 0.3998, 0.25, 0.2443], ["O", "8d", 0.1661, 0.5428, 0.2791]], "relaxed_in": "PBEsol", "starting_structure": "a measured one from the Crystallography Open Database", "before_relaxation": {"space_group": "Pnma", "cell": {"a": 10.147, "b": 5.909, "c": 4.692}, "sites": [["Li", "4a", 0, 0, 0], ["Mg", "4c", 0.2217, 0.25, 0.482], ["P", "4c", 0.4048, 0.25, 0.9169], ["O", "4c", 0.0463, 0.25, 0.6986], ["O", "4c", 0.3983, 0.25, 0.241], ["O", "8d", 0.1664, 0.5442, 0.2804]]}}, "measured": ["Measured at an unlisted temperature: a = 10.147 Å, b = 5.909 Å and c = 4.692 Å (Journal of Crystallographic and Spectroscopic Research 12, 99, 1982; COD 1530053). The relaxed volume is 0.3% smaller. In the measured cell, the relaxed fractional coordinates put every atom within 0.03 Å of its measured place."], "notes_on_the_results": {"notes": ["Relaxed LiMgPO₄: space group Pnma, 28 atoms in the primitive cell, 10.02 Å³ per atom, 2.99 g/cm³", "Neighbours: Li has 6 O (2 at 2.09, 2 at 2.15 and 2 at 2.16 Å) [LiO₆ octahedron, angles 72 to 108°]. Mg has 6 O at 2.05 to 2.17 Å [MgO₆ octahedron, angles 69 to 114°]. P has 4 O (1 at 1.53, 1 at 1.55 and 2 at 1.56 Å). O1 has 1 P at 1.55 Å, 1 Mg at 2.05 Å and 2 Li at 2.09 Å. O2 has 1 P at 1.53 Å, 1 Mg at 2.12 Å and 2 Li at 2.16 Å. O3 has 1 P at 1.56 Å, 2 Mg at 2.06 and 2.17 Å and 1 Li at 2.15 Å. The shortest Li–Li distance is 2.95 Å, Li–Mg 3.18 Å and Mg–Mg 3.81 Å.", "Formation energy: −2.619 eV per atom, from bcc Li (space group Im-3m), hcp Mg (space group P6_3/mmc), black P (space group Cmce; measured enthalpies start from red P or else from white P, which lies higher) and O₂ molecules.", "Magnetism: no moments survive from a start with parallel spins.", "Band gap (PBEsol): 5.53 eV, direct, at Γ."]}, "run_times": {"this_calculation": ["The learned potential PET-MAD, first guess at the structure, which DFT may not use (28 atoms): 13 s on 4 vCPUs (AMD EPYC).", "PBEsol single point, 2 runs (28 atoms): 8 s (36 k-points, spin-polarised) and 11 s (144 k-points) on 4 vCPUs (AMD EPYC).", "PBEsol relaxation (28 atoms, 36 k-points, 6 steps): 28 s on 4 vCPUs (Intel Xeon).", "PBEsol single point with band energies (28 atoms, 36 k-points, bands at 72 k-points): 9 s on 16 vCPUs (Intel Xeon).", "PBEsol single point with band energies (28 atoms, 36 k-points, bands at 4 k-points): 6 s on 4 vCPUs (AMD EPYC).", "Together these used 6.8 vCPU-minutes."]}}